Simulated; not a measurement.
{"formula": "C12H8Cl4N2", "space_group": "C2/c", "property": "electric field gradients and quadrupole couplings", "method": {"name": "r²SCAN+rVV10", "program": "dft", "known_error": "In our tests on 74 crystals, 83 quadrupole couplings of various elements lay typically 10% from the measured ones, and within 25% four times in five, though small ones can be far off."}, "notes": ["The gradients are for atoms at rest. Vzz is the tensor's principal value of largest size. A coupling is the size of eQVzz/h, for the isotope's tabulated quadrupole moment Q (Stone, IAEA, INDC(NDS)-0833, 2021). A site's number counts its element's sites in the structure's order.", "Our tests had no ²H, and no ¹⁴N in a molecule. Where water or a CH₃, NH₃ or NH₄ group turns, a measured coupling is an average, and can be far smaller.", "The remaining notes are on the crystal's structure and ground state.", "In a crystal of molecules, the gap in r²SCAN+rVV10 was typically 35 to 45% narrower than by G₀W₀ in our tests."], "caution": "Some of these results are doubtful; see the notes after them.", "values": {"sites": {"C1": {"Vzz_1e21_V_per_m2": 1.06, "asymmetry": 0.74}, "C2": {"Vzz_1e21_V_per_m2": 2.64, "asymmetry": 0.25}, "C3": {"Vzz_1e21_V_per_m2": 3.52, "asymmetry": 0.6}, "C4": {"Vzz_1e21_V_per_m2": -3.31, "asymmetry": 0.97}, "C5": {"Vzz_1e21_V_per_m2": 1.14, "asymmetry": 0.06}, "C6": {"Vzz_1e21_V_per_m2": -2.33, "asymmetry": 0.89}, "H1": {"Vzz_1e21_V_per_m2": 2.89, "asymmetry": 0.08, "isotope": "2H", "quadrupole_coupling_size_MHz": 0.2, "highest_NQR_line_MHz": 0.154}, "H2": {"Vzz_1e21_V_per_m2": 2.88, "asymmetry": 0.1, "isotope": "2H", "quadrupole_coupling_size_MHz": 0.199, "highest_NQR_line_MHz": 0.154}, "H3": {"Vzz_1e21_V_per_m2": 3.67, "asymmetry": 0.17, "isotope": "2H", "quadrupole_coupling_size_MHz": 0.254, "highest_NQR_line_MHz": 0.201}, "H4": {"Vzz_1e21_V_per_m2": 3.39, "asymmetry": 0.16, "isotope": "2H", "quadrupole_coupling_size_MHz": 0.234, "highest_NQR_line_MHz": 0.185}, "N": {"Vzz_1e21_V_per_m2": -8.36, "asymmetry": 0.29, "isotope": "14N", "quadrupole_coupling_size_MHz": 4.13, "highest_NQR_line_MHz": 3.39}, "Cl1": {"Vzz_1e21_V_per_m2": 34.9, "asymmetry": 0.1, "Vzz_axis": "towards a neighbouring C", "isotope": "35Cl", "quadrupole_coupling_size_MHz": 68.9, "highest_NQR_line_MHz": 34.5}, "Cl2": {"Vzz_1e21_V_per_m2": 34.4, "asymmetry": 0.14, "Vzz_axis": "towards a neighbouring C", "isotope": "35Cl", "quadrupole_coupling_size_MHz": 68.0, "highest_NQR_line_MHz": 34.1}}}, "structure": {"cell": {"a": 23.929, "b": 3.803, "c": 17.323, "beta": 131.24}, "sites": [["C", "8f", 0.0352, 0.2063, 0.2598], ["C", "8f", 0.0368, 0.3431, 0.1862], ["C", "8f", 0.1011, 0.3608, 0.2017], ["C", "8f", 0.1041, 0.0919, 0.3511], ["C", "8f", 0.1688, 0.1032, 0.3668], ["C", "8f", 0.1693, 0.2385, 0.2922], ["H", "8f", 0.0136, 0.4481, 0.3844], ["H", "8f", 0.2202, 0.0044, 0.438], ["H", "8f", 0.2192, 0.2781, 0.6198], ["H", "8f", 0.236, 0.4199, 0.2661], ["N", "8f", 0.233, 0.2382, 0.3063], ["Cl", "8f", 0.0983, 0.4528, 0.6077], ["Cl", "8f", 0.1139, 0.077, 0.9533]], "relaxed_in": "r²SCAN+rVV10", "starting_structure": "a measured one from the Crystallography Open Database"}, "ground_state": {"method": "r²SCAN+rVV10", "program": "dft", "energy_above_hull_meV_per_atom": 255, "magnetic_order": "none"}, "notes_on_the_results": {"notes": ["By Löwdin's projections, Cl1's p orbital along the axis of Vzz holds 1.28 electrons, and the two across it 1.94 each on average; Cl2's p orbital along the axis of Vzz holds 1.28 electrons, and the two across it 1.93 each on average. These counts move charge from anions to cations, so they compare only between sites with like neighbours, and to about 0.03 electron. In our tests such counts followed large changes of a gradient, but not always those of about 10%.", "Where the asymmetry is near 1, Vzz's sign and axis say little."]}, "run_times": {"this_property": ["r²SCAN+rVV10 single point with electric field gradients (52 atoms, 80 k-points): 14 s on 16 vCPUs (AMD EPYC).", "r²SCAN+rVV10 single point (52 atoms, 80 k-points): 25 s on 16 vCPUs (AMD EPYC).", "Together these used 10 vCPU-minutes."]}}